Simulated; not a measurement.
{"formula": "Na2BCl5", "space_group": "Cm", "property": "relaxed structure and formation energy", "method": {"name": "r²SCAN+rVV10", "program": "dft"}, "notes": ["The hull is built from a list of measured and predicted phases of these elements, in the same method. Most of those were relaxed by a learned potential and then loosely by DFT, which in a few left the potential's cell as it was.", "A label such as Cl1 counts that element's sites, in the structure's order.", "The formation energy is relative to bcc Na, α-rhombohedral B and Cl₂ molecules.", "Our list of phases has no other structure of this formula, so none was compared.", "The gap of a halide in r²SCAN+rVV10 is typically 25 to 35% too narrow, by our tests."], "structure": {"cell": {"a": 7.438, "b": 7.431, "c": 7.531, "beta": 89.68}, "sites": [["Na", "4b", 0, 0.2459, 0], ["B", "2a", 0.0039, 0, 0.4865], ["Cl", "2a", 0.1622, 0, 0.6563], ["Cl", "2a", 0.2538, 0, 0.0946], ["Cl", "2a", 0.7447, 0, 0.9082], ["Cl", "4b", 0.4227, 0.2969, 0.4048]], "relaxed_in": "r²SCAN+rVV10", "before_relaxation": {"source": "a calculated one from the Alexandria database", "space_group": "Cm", "cell": {"a": 7.563, "b": 7.492, "c": 8.939, "beta": 94.12}, "sites": [["Na", "4b", 0, 0.2482, 0], ["B", "2a", 0.0051, 0, 0.4769], ["Cl", "2a", 0.1356, 0, 0.646], ["Cl", "2a", 0.2578, 0, 0.0696], ["Cl", "2a", 0.742, 0, 0.9277], ["Cl", "4b", 0.4395, 0.2984, 0.3926]]}}, "values": {"formation_energy_eV_per_atom": -1.568, "energy_above_hull_meV_per_atom": 91, "cohesive_energy_eV_per_atom": 3.46, "band_gap_eV": 4.64, "gap_is_direct": false, "least_direct_gap_eV": 4.71, "density_g_per_cm3": 1.87, "volume_Å3_per_atom": 26.02, "magnetic_order": "none", "dimensions_of_bonding": 3, "is_polar": true, "nearest_neighbours_Å": {"B–Cl": 1.74, "Na–Cl": 2.71}, "neighbours": {"Na": "6 Cl (4 at 2.71 to 2.73 and 2 at 3.12 to 3.39 Å)", "B": "3 Cl at 1.74 Å", "Cl1": "1 B at 1.74 Å and 2 Na at 3.39 Å", "Cl2": "4 Na at 2.72 Å", "Cl3": "4 Na (2 at 2.71 and 2 at 2.73 Å)", "Cl4": "1 B at 1.74 Å and 1 Na at 3.12 Å"}, "shortest_distances_of_other_pairs_Å": {"Na–Na": 3.65}, "lowest_mixture_of_other_formulas": [{"formula": "BCl3", "space_group": "P6_3/m", "share_of_atoms": 0.5, "formation_energy_eV_per_atom": -1.172, "structure_is_from": "the Materials Project"}, {"formula": "NaCl", "space_group": "Fm-3m", "share_of_atoms": 0.5, "formation_energy_eV_per_atom": -2.147, "structure_is_from": "the Materials Project"}], "energy_above_that_mixture_meV_per_atom": 91}, "notes_on_the_results": {"notes": ["DFT reaches this structure both by itself and after a learned potential has taken the relaxation's first steps. No distortion of lower symmetry was looked for, except any that an order of spins or orbitals brings, so the crystal may be unstable against one.", "Through its 6 Cl, Na shares a face with 1 Na, edges with 3 Na, and corners with 4 Na (Na–Cl–Na 150°) and 2 B. Through its 3 Cl, B shares corners with 4 Na.", "The crystal's strongest bonds, judged by their lengths, formed layers before its relaxation, and now form a three-dimensional network. A bond that joins them, Na–Cl, has shortened from 3.59 to 3.12 Å.", "No moments survive from a start with parallel spins.", "The band gap is indirect, from the zone-boundary point k = (0.5, 0.5, 0) to a point near k = (0.54, 0, 0.17). The least direct gap lies at a point near k = (0.49, 0.3, 0.02). Here k is in the reciprocal axes of the conventional cell."], "on_the_method": {"known_error": "On compounds with a large volume per atom in our tests, it missed measured formation enthalpies by 0.06 eV per atom and volumes by 1.7% on average. Its competing phases and elements may have used any of our builds. Put on one zero, their energies agreed within 0.13 meV per atom in nine of ten, but about one magnetic run in fifty ended in another state."}}, "run_times": {"relaxation_and_ground_state": ["The learned potential PET-MAD, first guess at the structure, which DFT may not use (8 atoms): 21 s on 4 vCPUs (AMD EPYC).", "r²SCAN+rVV10 single point, 2 runs (8 atoms, 36 k-points, spin-polarised): 16 to 18 s each on 4 vCPUs (Intel Xeon).", "r²SCAN+rVV10 relaxation, 4 runs (8 atoms): from 12 s (45 k-points, 2 steps) to 22 s (36 k-points, 8 steps) on 4 vCPUs (Intel Xeon), summing to 61 s.", "r²SCAN+rVV10 relaxation (8 atoms, 192 k-points, 2 steps): 13 s on 16 vCPUs (Intel Xeon).", "r²SCAN+rVV10 single point with band energies, 2 runs (8 atoms, 45 k-points): 16 s (bands at 32 k-points) and 23 s (bands at 79 k-points) on 4 vCPUs (Intel Xeon).", "Together these used 14 vCPU-minutes."]}}